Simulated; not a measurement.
{"formula": "MgMnInCl5", "space_group": "C2/c", "property": "band gap", "method": {"name": "HSE06, without phonons or spin–orbit coupling", "program": "dft"}, "notes": ["Whether the gap is direct is judged in the zone of the magnetic cell, which is twice as large as the crystal's primitive cell and folds its bands.", "Excitations within a partly filled d shell can absorb light far below this gap.", "HSE06 with spin–orbit coupling isn't set up here for magnets.", "Spin–orbit coupling, which is left out, may change this gap.", "The remaining notes are on the crystal's structure and ground state.", "r²SCAN+U+rVV10 can choose the wrong magnetic order, or give one to a crystal that really has none."], "values": {"band_gap_eV": 4.27, "gap_type": "indirect", "least_direct_gap_eV": 4.31, "band_gap_with_spin_orbit_eV": null, "sizes_of_the_largest_moments_within_atomic_spheres_μB": {"Mn": 4.35}}, "structure": {"cell": {"a": 8.499, "b": 11.422, "c": 9.144, "beta": 110.34}, "sites": [["Mg", "4a", 0, 0, 0], ["Mn", "4e", 0, 0.3201, 0.25], ["In", "4e", 0, 0.6654, 0.25], ["Cl", "4e", 0, 0.9274, 0.25], ["Cl", "8f", 0.1158, 0.1993, 0.1023], ["Cl", "8f", 0.2002, 0.4283, 0.452]], "relaxed_in": "r²SCAN+U+rVV10 (U = 1.7 eV on Mn)", "starting_structure": "a calculated one from the Alexandria database"}, "ground_state": {"method": "r²SCAN+U+rVV10", "program": "dft", "energy_above_hull_meV_per_atom": 63, "band_gap_eV": 3.64, "magnetic_order": "antiferromagnetic"}, "notes_on_the_results": {"on_the_method": {"known_error": "We have no test on such salts of divalent manganese, and in our tests on ten ionic halides without moments, to which it gave 4 to 6 eV, HSE06 was 1.1 to 2.6 eV narrower than the measured band gap."}}, "run_times": {"this_property": ["HSE06 single point with band energies (32 atoms, 8 k-points, bands at 7 k-points, spin-polarised): 84 s on 32 vCPUs (Intel Xeon)."]}}